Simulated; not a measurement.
{"formula": "Li8TcO6", "space_group": "R-3", "property": "orbital make-up of the electronic states", "method": {"name": "r²SCAN, with Löwdin's projections of the states", "program": "our DFT code", "known_error": "In our tests on 61 crystals, our DFT code and VASP agreed within 0.05 eV on a centre and 1 point on a share nine times in ten, but another choice of orbitals often changes a share by 10 to 60% of itself, and typically moves a centre by 0.1 eV, or by 0.3 for an early metal's d and 0.7 for a metal's p."}, "notes": ["Our DFT code projects the states on free atoms' orbitals, made orthogonal by Löwdin's method, and our own script averages over energy, so counts and shares are approximate.", "A shell's centre is the mean energy of the middle 80% of its filled states, over all its element's atoms, and its marks are the means around their 10% and 90% points. Its count includes its share of the bonds, so a formally empty shell has one too.", "What a shell has below the lowest energy that is counted, as in the 2s bands of N, O and F, is left out, so its count can be short.", "Energies are from the valence-band top, and states are counted down to −12 eV. A shell may have gaps between its marks, so its centre is a mean and needn't be a level. Weight in a distant band can pull a mark far out, and the centre too.", "The shares of the highest filled and the lowest empty state are means over any states that are degenerate with them. Those within 0.3 eV can differ, since a flatter band nearby can outweigh that state.", "The rest of the states lies in shells that aren't named, such as most elements' outer s, or in no orbital, as between the atoms. Most metals' empty p shells aren't projected on, so their neighbours' counts and shares take in part of that weight.", "The remaining notes are on the crystal's structure and ground state.", "r²SCAN can choose the wrong magnetic order, or give one to a crystal that really has none."], "caution": "The crystal's structure or ground state is in some doubt; see the notes after the results.", "values": {"filled_shells": {"Tc 4d": {"electrons_per_atom": 4.8, "centre_eV": -3.33, "lower_mark_eV": -5.4, "upper_mark_eV": -0.2}, "O 2p": {"electrons_per_atom": 5.3, "centre_eV": -3.3, "lower_mark_eV": -5.1, "upper_mark_eV": -1.9}}, "shares_within_0.3_eV_of_the_valence_band_top_percent": {"Tc 4d": 56, "O 2p": 40, "the rest": 4}, "shares_within_0.3_eV_of_the_conduction_band_bottom_percent": {"Tc 4d": 77, "O 2p": 19, "the rest": 4}, "shares_of_the_highest_filled_state_percent": {"Tc 4d": 53, "O 2p": 44, "the rest": 3}, "shares_of_the_lowest_empty_state_percent": {"Tc 4d": 77, "O 2p": 16, "the rest": 7}}, "structure": {"cell": {"a": 5.38, "c": 15.055}, "sites": [["Li", "6c", 0, 0, 0.3417], ["Li", "18f", 0.0164, 0.3697, 0.881], ["Tc", "3a", 0, 0, 0], ["O", "18f", 0.0105, 0.3143, 0.0799]], "relaxed_in": "r²SCAN", "starting_structure": "a calculated one from the Open Quantum Materials Database"}, "ground_state": {"method": "r²SCAN", "program": "our DFT code", "energy_above_hull_meV_per_atom": 0, "magnetic_order": "antiferromagnetic"}, "notes_on_the_results": {"notes": ["The remaining notes are on the crystal's structure and ground state.", "Without a U, the gap in r²SCAN of a compound with moments on an open d shell can be several times too narrow."]}, "run_times": {"this_property": ["Our DFT code, r²SCAN single point with density of states (30 atoms, 100 k-points, 770-point k-mesh for the density of states, spin-polarised): 2.5 min on 16 vCPUs (Intel Xeon)."]}}